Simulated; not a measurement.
{"title": "Ligand's swap with surface hydrogen, on Ge(100)-(2×1), with one H on each dimer atom: ZnEt₂ swaps Et for the hydrogen of Ge–H", "sort": "ligand's swap with surface hydrogen", "process": "Steps of this sort occur in area-selective deposition. These molecules and this surface are one of many combinations that were calculated for comparison, and need not be a working process.", "equation": "Ge–H* + ZnEt₂ → Ge–Et* + ZnHEt", "notation": "A star marks what is bound to the surface. Et is ethyl.", "surface": "Ge(100)-(2×1), with one H on each dimer atom", "molecules": ["ZnEt₂, diethylzinc (DEZ)"], "series": [{"series": "on several surfaces: ZnEt₂ swaps Et for the hydrogen of X–H", "what_changes": "the surface", "here": "Ge(100)-(2×1), with one H on each dimer atom"}], "method": {"slab": "The slab was cut from the bulk crystal, with 7 atomic layers and an H-capped back. The lowest 2 layers and their H are held. The cell has r²SCAN+rVV10's own lattice constants. For this record DFT relaxed all but the 32 held atoms of the slab's 80 (Ge₅₆H₂₄), in a periodic cell of 11.31 by 11.31 Å at 90° (1.28 nm²) that is 27.5 Å high.", "dft": "Plane-wave PAW DFT in our DFT code, with a cutoff of 510 eV (around which the plane waves fade out), a 2×2 mesh of k-points shifted from Γ by 0.5 and 0.5 of a step, Gaussian smearing of 0.01 eV and a dipole correction. Each gas is one molecule in a box, at the same cutoff. Structures were converged on r²SCAN+rVV10's own forces, to 0.03 eV/Å unless a doubt says otherwise, by our optimiser, in which a learned potential only chooses the next point. Each energy is then a single point with a search for lower electronic states, magnetic ones included. The values in HSE06-D3(BJ), rev-vdW-DF2, RPBE and ωB97M-V are such single points on r²SCAN+rVV10's structures, and not those methods' own minima or saddles. RPBE has no dispersion term, so can put a state that dispersion binds, as it does a large adsorbed molecule, far too high.", "search": "Paths were searched with the potential PET-MAD (PET-MAD-S 1.6, learned from r²SCAN without spin), with D3(BJ) added. From 2 choices of reacting atoms it relaxed 224 poses with the bonds half made, tried to climb from 32 of them to saddles, and drove the bonds from 20 other starts, and found 17 paths, repeats included. A second learned potential made 184 further searches for saddles and relaxed 200 poses of the adsorbed gas. The path that is given began as the second potential's proposal. 6 of the lowest paths were then tried in DFT. The record gives one that runs downhill from the gas if there is one, and otherwise the lowest, preferring those without side reactions. Each saddle has a negative curvature in DFT, and was followed down on both sides. A lower path, or another reaction altogether, may exist. Any barrier between the gas and the path's start wasn't searched for in DFT.", "clusters": "A value “on a cluster” is the slab's in ωB97M-V, plus the named method's less ωB97M-V's on C4H20Ge4Zn, which is cut from each structure around the reacting atoms, with H on its 8 cut bonds. A gas is its own cluster. Those runs are our DFT code's, all-electron and scalar-relativistic, with the functionals in x2c-TZVPPall with added diffuse functions, and with no counterpoise correction. CCSD(T) is on restricted Hartree–Fock orbitals, with a frozen core and frozen natural orbitals, in x2c-TZVPPall, and MP2 adds the step to x2c-QZVPPall with diffuse functions, without extrapolating. Whatever the cluster leaves out, such as most of a molecule's binding by dispersion, stays the hybrid's. As a test of the cut, the change from r²SCAN+rVV10 to ωB97M-V in the barrier differs by 0.01 eV between cluster and slab, or 1% of that value.", "zero_point_terms": "They are harmonic, from the vibrations of 17 atoms at and around the reacting bonds, with all the others held. Each is for r²SCAN+rVV10's own states, and needn't suit a method whose value is between others. None is given for a value whose free molecule isn't wholly among those atoms.", "warnings": "The optimiser's points go through the program's interface for dynamics, which can warn of a trajectory's energy whenever the search jumps to an unrelated structure. A real change of electronic state at a given structure shows against its single point, and is then listed as a doubt."}, "known_errors": ["This sort of step hasn't been checked against measurements. Where 17 of our saddles' energies from the gas were set against experiments, mostly for small molecules on silicon and metals, r²SCAN+rVV10 was off by 0.38 eV on average (70% of their mean size), and too low in 16. On the same structures the error was 0.30 eV (55%) in rev-vdW-DF2, 0.28 eV (51%) in RPBE.", "In 97 random steps of this kind, searched with one potential, a second search with twice the tries found a path more than 0.1 eV lower, or one with no barrier, in 16, where barriers averaged 0.9 eV. Three slower ones hadn't ended, and neither search can find a mechanism that wasn't among its routes.", "On our structures, mostly of non-metals, VASP's single points repeated 133 of r²SCAN+rVV10's barriers to 0.008 eV on average (1% of their mean size), and 159 reaction energies to 0.012 eV (1%). A finer k-mesh moved such values by under 0.01 eV on average (under 1%), and by 0.17 eV at most.", "Energies are electronic ones, extrapolated to no smearing, with no zero-point, thermal or entropy terms and no spin–orbit coupling. They hold for this slab and coverage, and the slab's size wasn't varied for this case."], "reacting_bonds": {"site_and_mechanism": "at a GeH bonded to three Ge", "bonds_to_form": ["Ge50–C83", "Zn81–H74"], "bonds_to_break": ["Ge50–H74"], "bonds_free_to_break_or_stay": ["Zn81–C83"]}, "outcome": "One saddle was found on the path.", "values": [{"quantity": "barrier", "definition": "The energy of the saddle less that of the adsorbed complex. The path itself starts 0.15 eV above the latter, and no barrier between those two was calculated.", "eV": {"r²SCAN+rVV10": 1.34, "CCSD(T) on a cluster": 1.66, "HSE06-D3(BJ)": 1.48, "rev-vdW-DF2": 1.31, "RPBE": 1.41, "ωB97M-V": 1.68}, "agreement": "The slab's 4 methods with dispersion span 0.37 eV, or 28% of r²SCAN+rVV10's value.", "zero_point_term_to_add_eV": {"r²SCAN+rVV10": -0.03}}, {"quantity": "saddle's energy from the gas", "definition": "The energy of the saddle less that of the reactants apart. It's negative where the saddle lies below the gas's level.", "eV": {"r²SCAN+rVV10": 0.76, "CCSD(T) on a cluster": 1.04, "HSE06-D3(BJ)": 0.79, "rev-vdW-DF2": 0.85, "RPBE": 1.89, "ωB97M-V": 1.07}, "agreement": "The slab's 4 methods with dispersion agree on the sign, and span 0.31 eV, or 41% of r²SCAN+rVV10's value. RPBE, without dispersion, has the same sign as r²SCAN+rVV10."}, {"quantity": "reverse barrier", "definition": "The energy of the saddle less that of the path's end.", "eV": {"r²SCAN+rVV10": 1.47, "CCSD(T) on a cluster": 1.75, "HSE06-D3(BJ)": 1.62, "rev-vdW-DF2": 1.45, "RPBE": 1.62, "ωB97M-V": 1.84}, "agreement": "The slab's 4 methods with dispersion span 0.39 eV, or 27% of r²SCAN+rVV10's value.", "zero_point_term_to_add_eV": {"r²SCAN+rVV10": -0.04}}, {"quantity": "largest rise", "definition": "Each method's own largest rise from one state to a later one, between the reactants and the products, among the states that it calculated. In r²SCAN+rVV10 it's from the adsorbed complex to the saddle.", "eV": {"r²SCAN+rVV10": 1.34, "CCSD(T) on a cluster": 1.66, "HSE06-D3(BJ)": 1.48, "rev-vdW-DF2": 1.31, "RPBE": 1.89, "ωB97M-V": 1.68}, "agreement": "The slab's 4 methods with dispersion span 0.37 eV, or 28% of r²SCAN+rVV10's value.", "zero_point_term_to_add_eV": {"r²SCAN+rVV10": -0.03}}, {"quantity": "adsorption energy", "definition": "The energy of the adsorbed complex less that of the reactants apart. It's negative where the gas binds, before it reacts. Only places near the reacting sites were searched.", "eV": {"r²SCAN+rVV10": -0.58, "CCSD(T) on a cluster": -0.62, "HSE06-D3(BJ)": -0.69, "rev-vdW-DF2": -0.46, "RPBE": 0.48, "ωB97M-V": -0.61}, "agreement": "The slab's 4 methods with dispersion agree on the sign, and span 0.23 eV, or 40% of r²SCAN+rVV10's value. RPBE, without dispersion, has the opposite sign to r²SCAN+rVV10."}, {"quantity": "reaction energy", "definition": "The energy of the products apart less that of the reactants apart. It's negative where the step releases energy. The surface after was relaxed from this path's end, and may not be in its lowest form.", "eV": {"r²SCAN+rVV10": -0.21, "CCSD(T) on a cluster": -0.19, "HSE06-D3(BJ)": -0.27, "rev-vdW-DF2": -0.22, "RPBE": 0.01, "ωB97M-V": -0.27}, "agreement": "The slab's 4 methods with dispersion agree on the sign, and span 0.06 eV, or 29% of r²SCAN+rVV10's value."}, {"quantity": "reaction energy to the lowest product found", "definition": "The same equation's energy, to the lowest product of a separate search over sites and conformers, which a learned potential proposed and DFT relaxed. No path to that product was calculated. This case's series take this value. Its route or site, before it relaxed: at a GeH bonded to three Ge. In it Ge50 is bonded to C90, Ge42, Ge47 and Ge53; C90 is bonded to H94, H95, C89 and Ge50. It's the lower of the two in r²SCAN+rVV10, but in RPBE the product of the plain reaction energy lies lower.", "eV": {"r²SCAN+rVV10": -0.27, "HSE06-D3(BJ)": -0.33, "rev-vdW-DF2": -0.27, "RPBE": 0.06, "ωB97M-V": -0.34}, "agreement": "The slab's 4 methods with dispersion agree on the sign, and span 0.07 eV, or 26% of r²SCAN+rVV10's value. RPBE, without dispersion, has the opposite sign to r²SCAN+rVV10."}, {"quantity": "reaction energy before anything leaves", "definition": "The energy of the path's end less that of the reactants apart.", "eV": {"r²SCAN+rVV10": -0.71, "CCSD(T) on a cluster": -0.71, "HSE06-D3(BJ)": -0.83, "rev-vdW-DF2": -0.59, "RPBE": 0.27, "ωB97M-V": -0.77}, "agreement": "The slab's 4 methods with dispersion agree on the sign, and span 0.24 eV, or 34% of r²SCAN+rVV10's value. RPBE, without dispersion, has the opposite sign to r²SCAN+rVV10."}, {"quantity": "desorption energy of what leaves", "definition": "The energy of the products apart less that of the path's end. It includes the surface's relaxation afterwards, and no barrier to it was searched for.", "eV": {"r²SCAN+rVV10": 0.5, "CCSD(T) on a cluster": 0.52, "HSE06-D3(BJ)": 0.56, "rev-vdW-DF2": 0.37, "RPBE": -0.26, "ωB97M-V": 0.5}, "agreement": "The slab's 4 methods with dispersion agree on the sign, and span 0.19 eV, or 38% of r²SCAN+rVV10's value. RPBE, without dispersion, has the opposite sign to r²SCAN+rVV10."}], "rate_constants": {"about": "log₁₀ of rates in s⁻¹ over one saddle at one site, by harmonic transition-state theory. Each takes its method's energies, and r²SCAN+rVV10's quantum vibrations of the atoms that the zero-point terms cover, with those under 50 cm⁻¹ raised to that. The spread is that of the methods with dispersion. It isn't the whole error, since tunnelling, other paths, anharmonic motion and the other atoms' entropy are left out. None is given where a barrier is too low for the theory, or from a molecule that the method binds by under 3kT. They haven't been checked against measurements, and aren't rates of growth or etching.", "tables": [{"of": "From the adsorbed complex over the saddle. The molecule can desorb instead, so this doesn't rank gases by how readily they react.", "rates": [{"celsius": 100, "log10_per_second": {"r²SCAN+rVV10": -5.7, "CCSD(T) on a cluster": -10.0, "HSE06-D3(BJ)": -7.5, "rev-vdW-DF2": -5.2, "RPBE": null, "ωB97M-V": -10.2}, "spread_in_decades": 5.0}, {"celsius": 200, "log10_per_second": {"r²SCAN+rVV10": -2.0, "CCSD(T) on a cluster": -5.3, "HSE06-D3(BJ)": -3.4, "rev-vdW-DF2": -1.6, "RPBE": null, "ωB97M-V": -5.5}, "spread_in_decades": 3.9}, {"celsius": 300, "log10_per_second": {"r²SCAN+rVV10": 0.5, "CCSD(T) on a cluster": -2.3, "HSE06-D3(BJ)": -0.7, "rev-vdW-DF2": 0.8, "RPBE": null, "ωB97M-V": -2.5}, "spread_in_decades": 3.3}, {"celsius": 400, "log10_per_second": {"r²SCAN+rVV10": 2.2, "CCSD(T) on a cluster": -0.1, "HSE06-D3(BJ)": 1.2, "rev-vdW-DF2": 2.5, "RPBE": null, "ωB97M-V": -0.3}, "spread_in_decades": 2.8}]}, {"of": "Backwards from the path's end over the saddle. The molecule can desorb instead, so this doesn't rank gases by how readily they react.", "rates": [{"celsius": 100, "log10_per_second": {"r²SCAN+rVV10": -7.3, "CCSD(T) on a cluster": -11.0, "HSE06-D3(BJ)": -9.3, "rev-vdW-DF2": -6.9, "RPBE": null, "ωB97M-V": -12.2}, "spread_in_decades": 5.3}, {"celsius": 200, "log10_per_second": {"r²SCAN+rVV10": -3.2, "CCSD(T) on a cluster": -6.1, "HSE06-D3(BJ)": -4.8, "rev-vdW-DF2": -2.9, "RPBE": null, "ωB97M-V": -7.0}, "spread_in_decades": 4.1}, {"celsius": 300, "log10_per_second": {"r²SCAN+rVV10": -0.5, "CCSD(T) on a cluster": -2.9, "HSE06-D3(BJ)": -1.8, "rev-vdW-DF2": -0.3, "RPBE": null, "ωB97M-V": -3.7}, "spread_in_decades": 3.4}, {"celsius": 400, "log10_per_second": {"r²SCAN+rVV10": 1.4, "CCSD(T) on a cluster": -0.7, "HSE06-D3(BJ)": 0.3, "rev-vdW-DF2": 1.6, "RPBE": null, "ωB97M-V": -1.3}, "spread_in_decades": 2.9}]}]}, "states": {"about": "All of these are r²SCAN+rVV10's, unless a key names another method. An atom's number is its place in the cell, and a bonded neighbour is any atom within about 1.3 times the sum of the covalent radii, which at a saddle can be a mere contact. Energies count from the surface before the step, with any arriving gas far away. An imaginary wavenumber is from DFT's curvature along a direction that the optimiser's model gave, so its size is a lower limit. Stiff vibrations are the harmonic ones above 1300 cm⁻¹, of the atoms around the reacting bonds alone. Bader's charges are left out where their basins were doubtful, and on a slab with covalent bonds between like atoms, where their signs can mislead. Löwdin's are on another scale, and are too positive by the electrons that their orbitals miss, as their mean shows. A slab's gap and edges are those of the whole thin slab at its k-points, surface states and underside included, so they aren't the material's own. Those points omit Γ, so they can overstate even the slab's gap, and serve only to compare states. Where a molecule has no bound empty level, its LUMO is a state of its box. The dipole is the whole cell's, and is positive where its positive end is on top.", "in_order": [{"state": "the surface before the step", "is": "a minimum", "lengths_Å": {"Ge50–H74": 1.54}, "stiff_vibrations_per_cm": [2048, 2056], "bonded_neighbours_Å": {"Ge50": "H74 1.54, Ge42 2.45, Ge47 2.45, Ge53 2.50", "H74": "Ge50 1.54"}, "loewdin_charges_e": {"Ge50": 0.1, "H74": -0.02, "mean of all atoms": 0.03}, "gap_eV": {"r²SCAN+rVV10": 1.39, "HSE06-D3(BJ)": 1.79}, "band_edges_from_the_vacuum_eV": {"r²SCAN+rVV10": {"highest_filled": -4.93, "lowest_empty": -3.54}, "HSE06-D3(BJ)": {"highest_filled": -5.11, "lowest_empty": -3.32}}, "dipole_e_Å": -0.01}, {"state": "the arriving gas", "is": "a molecule of ZnC₄H₁₀", "lengths_Å": {"Zn81–C83": 1.93}, "bonded_neighbours_Å": {"Zn81": "C83 1.93, C90 1.93", "C83": "H88 1.10, H87 1.10, C82 1.53, Zn81 1.93"}, "loewdin_charges_e": {"Zn81": 1.12, "C83": -0.78, "mean of all atoms": 0.04}, "homo_lumo_gap_eV": {"r²SCAN+rVV10": 5.15, "HSE06-D3(BJ)": 5.59}}, {"state": "the adsorbed complex", "is": "a minimum off the path, the lowest that was found with the gas whole, which may lie at another site", "energy_eV": -0.58, "lengths_Å": {"Zn81–C83": 1.94, "Zn81–H75": 2.36, "Zn81–H74": 2.43}, "bonded_neighbours_Å": {"H74": "Ge50 1.55", "H75": "Ge51 1.55", "Zn81": "C90 1.94, C83 1.94", "C83": "H88 1.10, H87 1.10, C82 1.53, Zn81 1.94"}, "loewdin_charges_e": {"H74": -0.07, "H75": -0.07, "Zn81": 1.15, "C83": -0.76, "mean of all atoms": 0.03}, "gap_eV": {"r²SCAN+rVV10": 1.39, "HSE06-D3(BJ)": 1.79}, "dipole_e_Å": -0.03}, {"state": "the path's start", "is": "a minimum", "energy_eV": -0.43, "lengths_Å": {"Ge50–C83": 4.17, "Zn81–H74": 2.37, "Ge50–H74": 1.55, "Zn81–C83": 1.93}}, {"state": "the saddle", "is": "a saddle", "energy_eV": 0.76, "lengths_Å": {"Ge50–C83": 2.67, "Zn81–H74": 1.64, "Ge50–H74": 1.92, "Zn81–C83": 2.1}, "angles_deg": {"H74–Ge50–C83": 84, "Zn81–C83–Ge50": 61, "Ge50–H74–Zn81": 88, "C83–Zn81–H74": 112}, "imaginary_wavenumber_per_cm": 124, "bonded_neighbours_Å": {"Ge50": "H74 1.92, Ge47 2.46, Ge42 2.47, Ge53 2.64, Zn81 2.48", "H74": "Zn81 1.64, Ge50 1.92", "Zn81": "H74 1.64, C90 1.95, C83 2.10, Ge50 2.48", "C83": "H87 1.09, H88 1.10, C82 1.51, Zn81 2.10"}, "loewdin_charges_e": {"Ge50": 0.05, "H74": -0.31, "Zn81": 1.31, "C83": -0.63, "mean of all atoms": 0.03}, "gap_eV": {"r²SCAN+rVV10": 1.37, "HSE06-D3(BJ)": 1.77}, "dipole_e_Å": 0.08, "other_bonds_since_the_reactants": "Ge50–Zn81 formed"}, {"state": "the path's end", "is": "a minimum", "energy_eV": -0.71, "lengths_Å": {"Ge50–C83": 1.98, "Zn81–H74": 1.53, "Ge50–H74": 3.48, "Zn81–C83": 3.76}, "bonded_neighbours_Å": {"Ge50": "C83 1.98, Ge47 2.45, Ge42 2.45, Ge53 2.50", "H74": "Zn81 1.53", "Zn81": "H74 1.53, C90 1.94", "C83": "H87 1.09, H88 1.09, C82 1.52, Ge50 1.98"}, "loewdin_charges_e": {"Ge50": 0.28, "H74": -0.46, "Zn81": 1.11, "C83": -0.45, "mean of all atoms": 0.03}, "gap_eV": {"r²SCAN+rVV10": 1.39, "HSE06-D3(BJ)": 1.79}, "dipole_e_Å": 0.08}, {"state": "the surface after the step", "is": "a minimum", "lengths_Å": {"Ge50–C83": 1.98}, "bonded_neighbours_Å": {"Ge50": "C83 1.98, Ge47 2.45, Ge42 2.46, Ge53 2.50", "C83": "H88 1.09, H87 1.09, C82 1.52, Ge50 1.98"}, "loewdin_charges_e": {"Ge50": 0.27, "C83": -0.46, "mean of all atoms": 0.03}, "gap_eV": {"r²SCAN+rVV10": 1.39, "HSE06-D3(BJ)": 1.79}, "band_edges_from_the_vacuum_eV": {"r²SCAN+rVV10": {"highest_filled": -4.73, "lowest_empty": -3.34}, "HSE06-D3(BJ)": {"highest_filled": -4.92, "lowest_empty": -3.13}}, "dipole_e_Å": 0.13}, {"state": "the leaving gas", "is": "a molecule of ZnC₂H₆", "lengths_Å": {"Zn81–H74": 1.52}, "stiff_vibrations_per_cm": [1442, 1957, 3008, 3039], "bonded_neighbours_Å": {"H74": "Zn81 1.52", "Zn81": "H74 1.52, C90 1.93"}, "loewdin_charges_e": {"H74": -0.46, "Zn81": 1.07, "mean of all atoms": 0.04}, "homo_lumo_gap_eV": {"r²SCAN+rVV10": 5.47, "HSE06-D3(BJ)": 5.92}}]}, "structures": {"about": "Positions in Å of the reacting groups and the atoms that hold them, with the vacuum along +z. The slab is periodic in its plane, so two bonded atoms may be printed a cell apart. The minima and saddles are r²SCAN+rVV10's.", "the path's start": "Ge42 7.15 6.98 14.02; Ge47 9.99 9.82 14.00; Ge50 9.03 7.95 15.25; Ge53 10.80 6.19 15.26; H74 8.64 8.32 16.70; Zn81 7.25 7.64 18.50; C82 8.74 5.17 18.54; C83 8.72 6.57 19.17; H84 9.58 4.57 18.89; H85 7.83 4.61 18.75; H86 8.83 5.23 17.45; H87 9.66 7.09 18.98; H88 8.63 6.49 20.26; C89 4.45 8.17 18.89; C90 5.64 8.61 18.03; H91 4.67 8.24 19.96; H92 3.56 8.78 18.71; H93 4.17 7.13 18.68; H94 5.42 8.50 16.97; H95 5.84 9.68 18.18", "the saddle": "Ge42 7.13 6.98 13.99; Ge47 10.01 9.84 13.96; Ge50 8.92 8.08 15.28; Ge53 10.78 6.21 15.29; H74 7.70 9.48 15.77; Zn81 7.28 8.57 17.07; C82 8.68 6.10 18.13; C83 8.93 7.57 17.90; H84 9.39 5.67 18.85; H85 7.67 5.92 18.52; H86 8.77 5.52 17.21; H87 9.97 7.77 17.66; H88 8.71 8.17 18.80; C89 5.42 7.67 19.17; C90 5.63 8.73 18.10; H91 6.26 7.63 19.88; H92 4.52 7.86 19.76; H93 5.32 6.67 18.74; H94 4.80 8.74 17.39; H95 5.66 9.73 18.54", "the path's end": "Ge42 7.16 7.00 14.06; Ge47 9.98 9.80 13.99; Ge50 9.02 7.98 15.32; Ge53 10.78 6.19 15.26; H74 5.66 8.37 16.13; Zn81 4.96 9.10 17.28; C82 8.17 7.42 18.08; C83 8.67 8.54 17.18; H84 8.02 7.77 19.10; H85 7.22 7.03 17.71; H86 8.88 6.59 18.11; H87 9.61 8.96 17.55; H88 7.95 9.36 17.12; C89 3.39 8.90 19.73; C90 4.19 9.88 18.87; H91 4.01 8.07 20.08; H92 2.96 9.38 20.61; H93 2.56 8.46 19.17; H94 3.55 10.72 18.56; H95 5.00 10.33 19.46"}, "run_times": ["search for the step's paths with the learned potential PET-MAD and D3(BJ) (95 atoms): 2,909 s on 16 vCPUs (AMD EPYC).", "first guesses at the step's saddles with the learned potential PET-MAD and D3(BJ) (95 atoms): 443 s on 16 vCPUs (AMD EPYC).", "searches for saddles and their ends with a learned potential, and not DFT, 3 runs (95 atoms): 10 to 122 s each on one shared H100.", "turning groups about their bonds, with no energies: 2 s on 4 vCPUs (Intel Xeon).", "relaxations with a learned potential, and not DFT, 2 runs (86 to 95 atoms): 29 to 37 s each on one shared H100.", "checks of the proposed structures with the learned potential PET-MAD and D3(BJ), 2 runs (95 atoms): 27 to 73 s each on 8 vCPUs (AMD EPYC, Intel Xeon).", "r²SCAN+rVV10 relaxation in our DFT code, with the learned potential PET-MAD choosing the steps, 10 runs (80 to 95 atoms): 43 to 246 s each on 16 vCPUs (AMD EPYC, Intel Xeon).", "r²SCAN+rVV10 single point in our DFT code, with a search for lower electronic states, 13 runs (80 to 95 atoms): 108 to 306 s each on 16 vCPUs (AMD EPYC, AMD EPYC 9755, Intel Xeon, Intel Xeon 6975P-C, Intel Xeon Platinum 8488C).", "r²SCAN+rVV10 relaxation of a molecule in our DFT code, with the learned potential PET-MAD choosing the steps, 2 runs (9 to 15 atoms): 26 to 33 s each on 8 vCPUs (AMD EPYC, Intel Xeon).", "r²SCAN+rVV10 single point of a molecule in our DFT code, with a search for lower electronic states, 2 runs (9 to 15 atoms): 29 to 30 s each on 8 vCPUs (AMD EPYC, AMD EPYC 9755).", "r²SCAN+rVV10 search for saddles and their ends in our DFT code, with the learned potential PET-MAD choosing the steps (95 atoms): 1,559 s on 16 vCPUs (AMD EPYC).", "search for the lowest product with the learned potential PET-MAD and D3(BJ) (95 atoms): 285 s on 16 vCPUs (Intel Xeon).", "rev-vdW-DF2 single point in our DFT code, with a search for lower electronic states, 2 runs (80 to 86 atoms): 61 to 188 s each on 16 vCPUs (AMD EPYC).", "RPBE single point in our DFT code, with a search for lower electronic states, 2 runs (80 to 86 atoms): 61 to 127 s each on 16 vCPUs (AMD EPYC, Intel Xeon).", "HSE06-D3(BJ) single point in our DFT code, with a search for lower electronic states (86 atoms): 28 s on one H100.", "ωB97M-V single point in our DFT code, with a search for lower electronic states (86 atoms): 62 s on one H100.", "rev-vdW-DF2 single point of a molecule in our DFT code, with a search for lower electronic states, 2 runs (9 to 15 atoms): 25 to 30 s each on 8 vCPUs (Intel Xeon).", "RPBE single point of a molecule in our DFT code, with a search for lower electronic states, 2 runs (9 to 15 atoms): 13 to 20 s each on 8 vCPUs (Intel Xeon).", "HSE06-D3(BJ) single point of a molecule in our DFT code, with a search for lower electronic states, 2 runs (9 to 15 atoms): 41 to 45 s each on 8 vCPUs (Intel Xeon).", "ωB97M-V single point of a molecule in our DFT code, with a search for lower electronic states, 2 runs (9 to 15 atoms): 111 to 137 s each on 8 vCPUs (Intel Xeon).", "HSE06-D3(BJ) single point in our DFT code, with a search for lower electronic states (80 atoms): 19 s on one H200.", "ωB97M-V single point in our DFT code, with a search for lower electronic states (80 atoms): 48 s on one H200.", "rev-vdW-DF2 single points on 4 structures in our DFT code, with a search for lower electronic states (95 atoms): 1,020 s on 16 vCPUs (Intel Xeon).", "RPBE single points on 4 structures in our DFT code, with a search for lower electronic states (95 atoms): 295 s on 16 vCPUs (AMD EPYC).", "HSE06-D3(BJ) single points on 4 structures in our DFT code, with a search for lower electronic states (95 atoms): 98 s on one H100.", "ωB97M-V single points on 4 structures in our DFT code, with a search for lower electronic states (95 atoms): 251 s on one H100.", "r²SCAN+rVV10 force constants by finite differences in our DFT code, 5 runs (80 to 95 atoms): 410 to 4,361 s each on 16 vCPUs (AMD EPYC, Intel Xeon).", "r²SCAN+rVV10 force constants by finite differences in our DFT code, 2 runs (9 to 15 atoms): 229 to 446 s each on 8 vCPUs (Intel Xeon).", "single points of a molecule or a capped cluster in HSE06-D3(BJ), ωB97M-V, r²SCAN+rVV10, in a triple-zeta basis, in our DFT code, 7 runs (9 to 29 atoms): 5 to 48 s each on 8 vCPUs (AMD EPYC, Intel Xeon).", "CCSD(T) of a molecule or a capped cluster in a triple-zeta basis, with MP2 in a quadruple-zeta one, in our DFT code, 2 runs (14 to 20 atoms): 112 to 306 s each on 16 vCPUs (Intel Xeon).", "CCSD(T) of a molecule or a capped cluster in a triple-zeta basis, with MP2 in a quadruple-zeta one, in our DFT code, 2 runs (9 to 15 atoms): 19 to 60 s each on 8 vCPUs (AMD EPYC).", "CCSD(T) of a molecule or a capped cluster in a triple-zeta basis, with MP2 in a quadruple-zeta one, in our DFT code, 3 runs (29 atoms): 189 to 273 s each on 32 vCPUs (AMD EPYC)."]}